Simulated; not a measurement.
{"formula": "Mg2AuGaSe4", "space_group": "I-42m", "property": "surface energy and band edges", "of": {"face": "(1 0 1)", "terminations": ["half a plane of Au, with Se at 0.75 Å beneath it as cut", "half a plane of Au, with Se at 0.76 Å beneath it as cut"]}, "method": {"name": "r²SCAN+rVV10 on a slab", "program": "dft"}, "notes": ["The cut leaves half of one plane on each side, and a face that ends in a whole plane can have very different values.", "The cut breaks 5.3 Au–Se (2.63 Å) and 5.3 Mg–Se (2.56 Å) bonds per nm², for the two new faces together.", "The slab's two sides differ, so its energy and stress are their means, and any pair of numbers is in the order of the terminations.", "The slab is bare and stoichiometric. A learned potential (PET-OMat) chose its cut and starting positions, from which r²SCAN+rVV10 relaxed it, with its middle held.", "The values leave out spin–orbit coupling.", "The remaining notes are on the crystal's structure and ground state.", "The gap in r²SCAN+rVV10 is typically 20 to 30% too narrow, by our tests."], "caution": "Some of these results are doubtful; see the notes after them.", "values": {"mean_surface_energy_J_per_m2": null, "ionisation_energy_eV": null, "electron_affinity_eV": null}, "structure": {"cell": {"a": 5.939, "c": 11.346}, "sites": [["Mg", "4d", 0, 0.5, 0.25], ["Au", "2a", 0, 0, 0], ["Ga", "2b", 0, 0, 0.5], ["Se", "8i", 0.2343, 0.2343, 0.3778]], "relaxed_in": "r²SCAN+rVV10", "starting_structure": "a calculated one from the Alexandria database", "slab": {"atoms": 64, "thickness_A": 21.0, "surface_cell": {"a": 7.06, "b": 10.97, "gamma": 100.8}}}, "ground_state": {"method": "r²SCAN+rVV10", "program": "dft", "energy_above_hull_meV_per_atom": 77, "magnetic_order": "none"}, "notes_on_the_results": {"notes": ["More than 3.5 Å below the face, neighbouring atoms move 0.6 Å against each other as the slab relaxes, so it may no longer be a piece of this crystal. So its figures are unreliable, and none is given as a value."], "on_the_method": {"known_error": "None applies, since it gives no value."}}, "run_times": {"this_property": ["The learned potential PET-OMat, first guess at the structure, which DFT may not use (8 atoms): 7 s on 4 vCPUs (AMD EPYC).", "The learned potential PET-OMat, screening and relaxations of candidate slabs, 3 runs (at most 128 atoms): from 67 s (1 face) to 7.0 min (13 faces) on 16 vCPUs (AMD EPYC), summing to 9.5 min.", "r²SCAN+rVV10 single point, 8 runs (cell with vacuum): from 13 s (40 atoms, 9 k-points) to 55 s (64 atoms, 8 k-points) on 16 vCPUs, summing to 3.3 min.", "r²SCAN+rVV10 single point, 7 runs: from 12 s (8 atoms, 54 k-points) to 70 s (24 atoms, 16 k-points, cell with vacuum) on 4 vCPUs (Intel Xeon), summing to 4.3 min.", "r²SCAN+rVV10 relaxation in a fixed cell, 8 runs (cell with vacuum): from 16 s (24 atoms, 9 k-points, 5 steps) to 3.2 min (64 atoms, 6 k-points, 11 steps) on 16 vCPUs (AMD EPYC), summing to 8.5 min.", "r²SCAN+rVV10 single point with band energies, 4 runs (cell with vacuum): from 44 s (40 atoms, 9 k-points, bands at 13 k-points) to 2.5 min (64 atoms, 6 k-points, bands at 17 k-points) on 16 vCPUs, summing to 5.6 min.", "r²SCAN+rVV10 single point with band energies, 2 runs (8 atoms, bands at 1 k-point): 11 s (75 k-points) and 11 s (32 k-points) on 4 vCPUs (Intel Xeon).", "HSE06 single point with band energies (8 atoms, 75 k-points, bands at 2 k-points): 14 s on 16 vCPUs (AMD EPYC).", "HSE06 single point (24 atoms, 9 k-points, cell with vacuum): 36 s on 16 vCPUs (AMD EPYC).", "Together these used 7.7 vCPU-hours.", "These runs were for 4 cuts of its faces together."]}}